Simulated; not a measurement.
{"formula": "In3GaN4", "space_group": "Cm", "property": "doping limits", "method": {"name": "r²SCAN supercells of the charged native defects, at one k-point, corrected for their size, and set against HSE06's band edges, with the energies of some that come near setting a limit from a larger supercell of 144 atoms", "program": "VASP 6.6.1, with our DFT code for the band edges and the permittivity, and pydefect 0.10.1 for the correction", "known_error": "Where two crystals' limits differed by 0.75 eV or more, the one with the lower value had reached the higher measured carrier density in 26 of 26 p-type pairs, mostly against three oxides, and 36 of 47 n-type ones, and in wide gaps the limits can be too hopeful by 0.7 eV or more."}, "notes": ["A limit is the Fermi level at which the first of these native defects costs nothing, and says nothing of whether a dopant dissolves or is shallow."], "caution": "Some of these results are doubtful; see the notes after them.", "values": {"host_band_gap_eV": 1.01, "p_type_limit_above_valence_band_eV": 0.49, "n_type_limit_below_conduction_band_eV": -2.31, "growth_for_these_limits": "the one that needs the least gas"}, "structure": {"cell": {"a": 12.681, "b": 3.449, "c": 5.992, "beta": 117.93}, "sites": [["In", "2a", 0, 0, 0], ["In", "2a", 0.2441, 0, 0.9068], ["In", "2a", 0.4888, 0, 0.4893], ["Ga", "2a", 0.7457, 0, 0.4176], ["N", "2a", 0.1947, 0, 0.2137], ["N", "2a", 0.4337, 0, 0.0975], ["N", "2a", 0.6827, 0, 0.6624], ["N", "2a", 0.9213, 0, 0.5933]], "relaxed_in": "r²SCAN", "starting_structure": "an ordered model of a disordered alloy, made by putting other elements into a structure from the Materials Project or the Crystallography Open Database and relaxing it with the learned potential PET-OMat"}, "ground_state": {"method": "r²SCAN", "program": "our DFT code", "energy_above_hull_meV_per_atom": 47, "magnetic_order": "none"}, "notes_on_the_results": {"notes": ["The limits are from vacancies of In, Ga and N; interstitial In, Ga and N; the antisites N on Ga, N on In, Ga on N, In on N, Ga on In and In on Ga. Of the sites of N, only three were calculated. Net charges are in brackets, with any spin. With its electrons paired, each is taken at its usual charges, or, if it has none, at growing charges of both signs, up to one that is too great for it, and beyond 4 only as far as its ions' full charges lead. Unpaired electrons are tried where one of those states has a level for them. A listed state needn't be the defect's stable one anywhere in the gap, and at a high charge may include carriers that the host traps beside it. The supercell has 72 atoms, and its images lie 10.3 Å apart. There, at one mean-value k-point, away from Γ, VASP relaxed 272 defect structures with PBEsol, and then, with r²SCAN, each defect's best at each charge that it held. A relaxation stops, often at its first step in the second functional, once it is predicted to gain under 4 meV more in the first or 8 meV in the second, and that gain is counted. One that runs out of steps may have up to 50 meV left. The size correction (after Kumagai and Oba) uses a static permittivity of 11.9 to 13.2 by axis, from our DFT code's perturbation theory with r²SCAN. That functional gives this crystal a direct gap of only 0.33 eV, so the permittivity is a rough one, from a coarse k-mesh that avoids the points of high symmetry.", "Aligned by the mean electrostatic potential, HSE06's valence-band top lies 0.49 eV below r²SCAN's, and its conduction-band bottom 0.18 eV above r²SCAN's, whose gap is 0.34 eV with the supercell's settings. The chemical potentials are bounded by the crystal's competing phases, calculated in our DFT code with r²SCAN at 0 K, and by N₂ at 1000 K and 1 bar, with free energies from CODATA and the NIST-JANAF tables. Any lower form of its own formula is ignored. These energies put the crystal 47 meV per atom above its competing phases of other formulas, so it is taken as level with them, which narrows the chemical potentials' range or fixes them.", "With r²SCAN, VASP also relaxed the defects that come within 0.2 eV of setting the p-type limit in a larger supercell, of 144 atoms whose images lie 13.2 Å apart, and corrected them likewise. That changed their energies by −0.01 eV for the N vacancy (+). The results include those changes, while the structures and the other defects' energies are the first cell's. The first cell alone gave a p-type limit of 0.48 eV. In our tests, doubling the cell once more moved such defects' pinning levels by 0.03 eV on average, either way, and by 0.16 at most. With r²SCAN, VASP also ran the acceptors that would pin first in a larger supercell, of 144 atoms whose images lie 13.2 Å apart, but not every run there finished and came to rest. So they all keep the first cell's energies.", "p-type limit: 0.49 eV, counted from the valence-band top into the gap. With the Fermi level there, the N vacancy (+) costs nothing. This is with chemical potentials, counted from the elements at 0 K, of 0.00 eV for In, −1.11 eV for Ga and −0.20 eV for N, in equilibrium with elemental In, solid GaN from the Materials Project and solid InN from the Materials Project. By these energies the crystal can't form from N₂ at 1000 K and 1 bar (−1.03 eV for N), so the growth that needs the least of that gas is taken, whether or not it is the best. For p-type doping it is usually the worst.", "In that growth, with the Fermi level at the valence-band top, the formation energies, in the order in which the donors would pin it, are −0.49 eV for the N vacancy (+), −0.51 eV for the N vacancy (3+), −0.29 eV for the N vacancy (2+, spin 1/2), −0.15 eV for In on N (4+), 0.54 eV for Ga on N (4+), 0.75 eV for interstitial Ga (3+), 1.05 eV for interstitial In (3+), 0.98 eV for interstitial N (2+, spin 1/2), 1.64 eV for interstitial N (3+), 1.67 eV for In on N (3+, spin 1/2), 1.93 eV for Ga on N (3+, spin 1/2), 3.57 eV for N on In (3+, spin 1/2), 2.56 eV for interstitial Ga (2+, spin 1/2), 3.89 eV for N on Ga (3+, spin 1/2), 2.87 eV for In on N (2+), 2.88 eV for Ga on N (2+), 1.53 eV for interstitial N (+, spin 1), 3.86 eV for N on In (2+), 4.07 eV for N on Ga (2+), 4.14 eV for interstitial Ga (+), 4.85 eV for N on In (+, spin 1/2), 5.02 eV for interstitial In (+) and 5.22 eV for N on Ga (+, spin 1/2). Where a defect costs more at a greater charge, by these energies it never takes that charge with the Fermi level in the gap. Around the N vacancy (+), its 4 nearest In (at first 2.12 Å away) move about 0.05 Å inwards.", "n-type limit: −2.31 eV, counted from the conduction-band bottom into the gap, and so inside the band. Only with the Fermi level there would the Ga vacancy (3−) cost nothing. This is in the same growth.", "In that growth, with the Fermi level at the conduction-band bottom, the formation energies, in the order in which the acceptors would pin it, are 6.92 eV for the Ga vacancy (3−), 7.60 eV for the In vacancy (3−), 8.03 eV for interstitial N (3−), 6.25 eV for the Ga vacancy (2−, spin 1/2), 6.57 eV for Ga on N (2−), 6.72 eV for interstitial N (2−, spin 1/2), 6.73 eV for the In vacancy (2−, spin 1/2), 7.38 eV for In on N (2−), 7.83 eV for N on Ga (2−), 4.12 eV for interstitial N (−), 5.36 eV for Ga on N (−, spin 1/2), 5.86 eV for In on N (−, spin 1/2) and 8.03 eV for N on In (−, spin 1/2). Where a defect costs more at a greater charge, by these energies it never takes that charge with the Fermi level in the gap. Around the Ga vacancy (3−), its 4 nearest N (at first 1.97 to 2.04 Å away) move about 0.4 Å outwards.", "N on Ga (4+), N on In (4+), Ga on N (6+), Ga on N (5+), In on N (6+) and In on N (5+) are left out, since each doesn't hold that charge here, and takes electrons from the valence band or from distant atoms. Interstitial In (2+), the N vacancy (3−), the N vacancy (−), the N vacancy (2−), N on Ga (4−), N on Ga (−), N on Ga (3−), N on In (2−), N on In (4−), N on In (3−), Ga on N (4−), Ga on N (3−), Ga on In (2−), Ga on In (−), In on N (4−), In on N (3−), In on Ga (2−) and In on Ga (−) are left out, since each doesn't hold that charge here, and gives electrons to the conduction band or to distant atoms. Whether a defect holds a charge was tested only in PBEsol or r²SCAN, so a state that is left out might be held with the Fermi level between r²SCAN's band edge and HSE06's. Both limits lie beyond r²SCAN's own band edges, so such a state could pin the Fermi level sooner. A hole or an electron in a wide orbital that is made of a band's own states is taken to move with that band's edge from r²SCAN to HSE06. The formation energies above include that change, which is 0.36 eV for interstitial Ga (+), 0.18 eV for interstitial Ga (2+, spin 1/2), 0.36 eV for interstitial In (+), 0.36 eV for In on N (2+), 0.18 eV for In on N (3+, spin 1/2), 0.36 eV for N on In (−, spin 1/2), 0.36 eV for In on N (2−) and 0.18 eV for In on N (−, spin 1/2). Far inside a band, a charge state that wasn't calculated can form first. So may one that the defect doesn't hold at the band's edge. Such a limit can therefore be too hopeful, by up to about 1 eV.", "The remaining notes are on the crystal's structure and ground state.", "Another structure of this formula, one from the Materials Project in space group P6_3mc, lies 26 meV per atom below the crystal.", "In r²SCAN, a gap as narrow as this crystal's is often half the real one, or less."]}, "run_times": {"this_property": ["Our DFT code, r²SCAN single point (8 atoms, 80 k-points): 6 s on 4 vCPUs (Intel Xeon 6975P-C).", "Our DFT code, HSE06 single point with band energies (8 atoms, 135 k-points, bands at 1 k-point): 65 s on 16 vCPUs (AMD EPYC).", "Our DFT code, r²SCAN single point with band energies (8 atoms, 225 k-points, bands at 4 k-points): 16 s on 4 vCPUs (Intel Xeon).", "Our DFT code, r²SCAN DFPT permittivity and Born charges with their ground state (8 atoms, 80 k-points): 64 s on 16 vCPUs (AMD EPYC).", "Our DFT code, r²SCAN DFPT Γ-point phonons with their ground state (8 atoms, 80 k-points): 5.4 min on 16 vCPUs (AMD EPYC).", "pydefect, finite-size charge corrections, 313 runs: 2 to 4 s each on 4 vCPUs, summing to 11 min.", "Its runs, timed or not, include those on the perfect crystal, and any on an element, but not those behind its hull of competing phases."]}}